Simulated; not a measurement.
{"formula": "Ba3MgIr2O9", "space_group": "P6_3/mmc", "property": "surface energy and work function", "of": {"face": "(1 0 -1 0)", "termination": "half a plane of Ba2Mg2, with O at 0.09 Å beneath it as cut"}, "method": {"name": "r²SCAN on a slab", "program": "dft", "known_error": "In our r²SCAN tests on four faces of Fe and Ni, work functions were 0.25 to 1.0 eV too low, and Fe's mean surface energy matched measurement; other magnets' are untested."}, "notes": ["The surface stress is rough: in our test on one face of a metal, it went from 0.8 to 1.9 N/m with the mesh and the thickness.", "The moments are sizes, for each element's outermost atoms, however deep those lie. Each is within a sphere whose radius is about 0.4 of its atom's shortest bond, so a change in that bond at the face changes the value by that alone.", "The cut leaves half of one plane on each side, and a face that ends in a whole plane can have very different values.", "The cut breaks 24.5 Ba–O (2.88 to 2.93 Å) and 7.3 Mg–O (2.09 Å) bonds per nm², for the two new faces together.", "The slab is bare and stoichiometric. A learned potential (PET-OMat) chose its cut and starting positions, from which r²SCAN relaxed it. A reconstruction may have been missed, and no other thickness was tried.", "The values leave out spin–orbit coupling.", "The remaining notes are on the crystal's structure and ground state.", "Without a U, r²SCAN can turn an insulating oxide or halide with moments into a metal.", "The magnetic orders were compared without spin–orbit coupling, which is strong on Ir, and can change which is lowest.", "r²SCAN can give a metal moments that are too large, or that the real one lacks, and can choose the wrong order."], "caution": "Some of these results are doubtful; see the notes after them.", "structure": {"cell": {"a": 5.759, "c": 14.18}, "sites": [["Ba", "2b", 0, 0, 0.25], ["Ba", "4f", "1/3", "2/3", 0.0849], ["Mg", "2a", 0, 0, 0], ["Ir", "4f", "1/3", "2/3", 0.6602], ["O", "6h", 0.5099, 0.0198, 0.25], ["O", "12k", 0.1728, 0.3456, 0.5832]], "relaxed_in": "r²SCAN", "starting_structure": "a calculated one from the Materials Project", "slab": {"atoms": 120, "thickness_A": 19.9, "surface_cell": {"a": 5.76, "b": 14.18, "gamma": 90.0}}}, "values": {"surface_energy_J_per_m2": 0.98, "work_function_eV": 2.94, "tensile_surface_stress_averaged_over_directions_N_per_m": -0.3, "outer_atoms_move_out_from_slab_middle_A": {"Ba": -0.16, "Mg": -0.4}, "moment_within_spheres_of_topmost_atoms_μB": {"Ir": 0.76}, "their_moment_within_spheres_in_the_crystal_μB": {"Ir": 0.34}}, "ground_state": {"method": "r²SCAN", "program": "dft", "energy_above_hull_meV_per_atom": 6, "magnetic_order": "antiferromagnetic"}, "notes_on_the_results": {"notes": ["Those differ slightly, which adds to the error of any difference between the runs, and can by itself fail a check.", "The slab was started in the crystal's magnetic order, and no other was tried, but the spins of some Ir atoms near a face turned over.", "The remaining notes are on the crystal's structure and ground state.", "Spin–orbit coupling takes the ground state's density of states at the Fermi level from 0.18 to 0.54 per eV per atom. So large a change may come from a sharp peak, and is then unreliable.", "By the formula's charges, its Ir has four 5d electrons, and in an octahedron spin–orbit coupling usually leaves such an ion with no moment (J = 0). So the real crystal may well have no moments on Ir, and no order of them. In our tests K₂OsBr₆ and Ba₂YIrO₆ kept their moments even with the coupling, though both are really non-magnetic (Warzanowski et al., doi:10.1103/PhysRevB.108.125120, 2023; and Hammerath et al., arXiv:1707.06027, 2017).", "Spin–orbit coupling takes the ground state's largest spin moment from 0.34 to 0.23 μB."]}, "run_times": {"this_property": ["The learned potential PET-OMat, first guess at the structure, which DFT may not use (60 atoms): 12 s on 4 vCPUs (AMD EPYC).", "The learned potential PET-OMat, screening and relaxations of candidate slabs, 5 runs: from 14 s (at most 96 atoms) to 8.1 min (at most 164 atoms, 4 faces) on 16 vCPUs (AMD EPYC), summing to 15 min.", "r²SCAN relaxation in a fixed cell, 2 runs (spin-polarised, cell with vacuum): 2.1 min (60 atoms, 28 k-points, 5 steps) and 4.7 min (120 atoms, 12 k-points, 7 steps) on 16 vCPUs (AMD EPYC).", "r²SCAN single point, 7 runs (spin-polarised): from 2.7 min (60 atoms, 60 k-points, cell with vacuum) to 15 min (120 atoms, 40 k-points, cell with vacuum) on 16 vCPUs (AMD EPYC), summing to 38 min.", "r²SCAN relaxation in a fixed cell, with its SCF unconverged (60 atoms, 28 k-points, spin-polarised, cell with vacuum, 1 step): 25 min on 16 vCPUs (AMD EPYC).", "r²SCAN relaxation in a fixed cell (60 atoms, 28 k-points, spin-polarised, cell with vacuum, 8 steps): 1.8 h on 32 vCPUs (AMD EPYC).", "r²SCAN relaxation in a fixed cell (120 atoms, 21 k-points, spin-polarised, cell with vacuum, 14 steps): 6.6 h on 16 vCPUs (AMD EPYC).", "Together these used 185 vCPU-hours.", "These runs were for 4 cuts of its faces together."]}}